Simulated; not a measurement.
{"formula": "Y3MgRh2", "space_group": "Ibam", "property": "relaxed structure and formation energy", "method": {"name": "r²SCAN", "program": "dft", "known_error": "On alloys and other crystals with few anions or none in our tests, it missed measured formation enthalpies by 0.05 eV per atom and volumes by 1.5% on average. Its competing phases and elements may have used any of our builds. Put on one zero, their energies agreed within 0.13 meV per atom in nine of ten, but about one magnetic run in fifty ended in another state."}, "notes": ["A learned potential took the relaxation's first steps, and DFT finished it. No distortion of lower symmetry was looked for, except any that an order of spins or orbitals brings, so the crystal may be unstable against one.", "The hull is built from a list of measured and predicted phases of these elements, in the same method. Most of those were relaxed by a learned potential and then loosely by DFT, which in a few left the potential's cell as it was.", "In our tests the cohesive energies of 22 transition metals missed by 0.4 eV per atom on average, and a compound carries its elements' errors in proportion.", "The states at the Fermi level are averaged over about 0.1 eV.", "A label such as Y1 counts that element's sites, in the structure's order.", "The formation energy is relative to hcp Y (ferromagnetic in r²SCAN, unlike the real metal; the moments lower that metal by about 40 meV per Y atom), hcp Mg and fcc Rh.", "Our list of phases has no other structure of this formula, so none was compared."], "values": {"formation_energy_eV_per_atom": -0.579, "energy_above_hull_meV_per_atom": 88, "cohesive_energy_eV_per_atom": 4.74, "band_gap_eV": 0.0, "states_at_fermi_level_per_eV_per_atom": 0.46, "unenhanced_sommerfeld_coefficient_mJ_per_K2_per_mol_of_atoms": 1.07, "density_g_per_cm3": 5.48, "volume_Å3_per_atom": 25.07, "magnetic_order": "none", "dimensions_of_bonding": 3, "is_polar": false, "nearest_neighbours_Å": {"Mg–Rh": 2.63, "Y–Rh": 2.81}, "neighbours": {"Y1": "4 Rh at 2.86 Å, 4 Y (2 at 3.52 and 2 at 3.66 Å) and 4 Mg at 3.71 Å", "Y2": "4 Rh (2 at 2.81 and 2 at 2.90 Å), 5 Y (2 at 3.36, 2 at 3.52 and 1 at 3.66 Å) and 2 Mg at 3.38 Å", "Mg": "2 Rh at 2.63 Å (180° apart), 8 Y (4 at 3.38 and 4 at 3.71 Å) and 2 Mg at 3.52 Å [distorted cuboctahedron]", "Rh": "1 Mg at 2.63 Å and 6 Y (2 at 2.81, 2 at 2.86 and 2 at 2.90 Å)"}, "lowest_mixture_of_other_formulas": [{"formula": "Y5Rh3", "space_group": "P4/ncc", "share_of_atoms": 0.444, "formation_energy_eV_per_atom": -0.737, "structure_is_by_analogy": true}, {"formula": "YMgRh", "space_group": "Pnma", "share_of_atoms": 0.444, "formation_energy_eV_per_atom": -0.664, "structure_is_by_analogy": true}, {"formula": "Y4MgRh", "space_group": "F-43m", "share_of_atoms": 0.111, "formation_energy_eV_per_atom": -0.4, "structure_is_from": "the Materials Project"}], "energy_above_that_mixture_meV_per_atom": 88}, "structure": {"cell": {"a": 6.529, "b": 13.095, "c": 7.037}, "sites": [["Y", "4a", 0, 0, 0.25], ["Y", "8g", 0, 0.2798, 0.25], ["Mg", "4d", 0.5, 0, 0], ["Rh", "8j", 0.2072, 0.1374, 0]], "relaxed_in": "r²SCAN", "before_relaxation": {"source": "a calculated one from the Alexandria database", "space_group": "Ibam", "cell": {"a": 6.557, "b": 13.116, "c": 7.1}, "sites": [["Y", "4a", 0, 0, 0.25], ["Y", "8g", 0, 0.2804, 0.25], ["Mg", "4d", 0.5, 0, 0], ["Rh", "8j", 0.2052, 0.1379, 0]]}}, "notes_on_the_results": {"notes": ["No lower state came from starting with parallel spins."]}, "run_times": {"relaxation_and_ground_state": ["The learned potential PET-MAD, first guess at the structure, which DFT may not use (12 atoms): 14 s on 4 vCPUs (AMD EPYC).", "r²SCAN single point, 2 runs (12 atoms): 10 s (135 k-points, light settings) and 24 s (32 k-points, spin-polarised) on 4 vCPUs (Intel Xeon).", "r²SCAN single point, 3 runs (12 atoms): from 7 s (135 k-points, spin-polarised, light settings) to 16 s (320 k-points) on 16 vCPUs, summing to 39 s.", "r²SCAN relaxation (12 atoms, 128 k-points, 5 steps): 13 s on 16 vCPUs (Intel Xeon).", "r²SCAN single point with band energies (12 atoms, 147 k-points, bands at 141 k-points): 30 s on 16 vCPUs (Intel Xeon).", "Together these used 25 vCPU-minutes."]}}